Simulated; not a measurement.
{"formula": "K3CaCe2O6", "space_group": "C2/m", "property": "magnetic ordering temperature, exchange couplings and magnons", "method": {"name": "r²SCAN linear response, with a classical Monte Carlo", "program": "The DFT code and UppASD 6.0.2", "known_error": "Our tests had too few crystals with such spins to give its error, but a weak ferromagnet's temperature can be over ten times too high."}, "notes": ["These values belong to the calculated collinear order, which may well not be the real one, and another order would have others.", "The spins are turned slightly, with all the electrons free to relax, and the energy is mapped on E = −Σ J e·e over pairs of unit vectors, so a positive J favours parallel spins.", "The response is on a k-mesh of 512 points, with 132 empty bands and a smearing of 0.1 eV.", "The response leaves out the U with which the crystal was relaxed.", "The Curie–Weiss temperature is much rougher than an ordering temperature, and can have the wrong sign where couplings compete.", "The remaining notes are on the crystal's structure and ground state.", "r²SCAN+U can choose the wrong magnetic order, or give one to a crystal that really has none."], "caution": "Some of these results are doubtful; see the notes after them.", "structure": {"cell": {"a": 6.17, "b": 10.685, "c": 6.518, "beta": 108.35}, "sites": [["K", "2a", 0, 0, 0], ["K", "4g", 0, 0.3381, 0], ["Ca", "2d", 0, 0.5, 0.5], ["Ce", "4h", 0, 0.1669, 0.5], ["O", "4i", 0.2197, 0, 0.6895], ["O", "8j", 0.2352, 0.3281, 0.6902]], "relaxed_in": "r²SCAN+U (U = 1 eV on Ce)", "starting_structure": "a calculated one from the Alexandria database"}, "values": {"curie_temperature_K": null}, "ground_state": {"method": "r²SCAN+U", "program": "dft", "energy_above_hull_meV_per_atom": 0, "magnetic_order": "ferromagnetic", "kind_of_order_is_decided_in_this_method": false}, "notes_on_the_results": {"notes": ["Because of the f moments of Ce, none of the figures below is given as a value.", "An oxide or a halide without a gap is often a false metal, whose couplings can be far from the real crystal's.", "In this calculation it is a metal. Its spins are Ce 0.50 μB, with what they induce around them. Spin–orbit coupling is left out, and the functional describes the f moments of Ce badly, so what follows may be far from the truth.", "The chief couplings in meV, each with the first atom's number of such neighbours: Ce–Ce +2.96 (3 at 3.56 Å), +0.02 (6 at 6.17 Å), +0.02 (3 at 7.12 Å).", "All of one atom's couplings add up to: Ce +9.10 meV. The model fades them out between 7 and 14 Å, and each sum is of the faded ones, though the chief couplings are given whole.", "In the model this order is stable against every small turn, so no spiral, canting or other order lies lower.", "In a classical Monte Carlo (UppASD) it orders at 15 K, against 35 K in mean field. In one direction its order has next to no stiffness, since its layers or chains are hardly coupled or since couplings cancel, and a lone layer or chain of such spins never quite orders. So the Monte Carlo's figure is only an estimate: the temperature at which the order spreads across the finite sample that was simulated, or across one of its layers. Whether and where the real crystal orders would depend on its anisotropy and on quantum fluctuations, which are left out. The Curie–Weiss temperature is +35 K.", "Magnons, by UppASD's linear spin-wave theory without anisotropy: their band is 72 meV wide, and the stiffness D of ħω = Dq² is 37 meV Å², the geometric mean of three principal values that run from 3.6 to 120. That is an exchange stiffness A of 0.07 pJ/m. The higher magnons would be broadened by the electrons' spin flips. The model holds these small moments at a fixed size, so its magnons may be far off.", "The remaining notes are on the crystal's structure and ground state.", "The magnetic order is undecided, since the lowest states are too close to rank with confidence.", "The ground state's Fermi level lies about 0.1 eV above a gap of about 2.4 eV, with 1 electron between them for every 12 atoms, and about 0.1 eV below a gap of about 1.0 eV, with 1 hole between them for every 12 atoms.", "The crystal comes out as a metal with its U, which suits insulators: a U favours moments, and an order of charges or orbitals that would open a gap can be missed."]}, "run_times": {"this_property": ["r²SCAN single point (12 atoms, 84 k-points, spin-polarised, light settings): 45 s on 4 vCPUs (Intel Xeon).", "r²SCAN single point with exchange couplings (12 atoms, 8×8×8 k-mesh, spin-polarised): 29 min on 16 vCPUs (Intel Xeon).", "UppASD, classical Heisenberg Monte Carlo temperature scan with the model's ground state and spin waves (2 spins and 116 couplings per cell, supercells of some thousands of spins): 33 s on 16 vCPUs (Intel Xeon).", "Together these used 8.0 vCPU-hours."]}}